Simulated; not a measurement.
{"formula": "CsRbVS3", "space_group": "C2/m", "property": "effective masses", "method": {"name": "r²SCAN+rVV10 without spin–orbit coupling or phonons, as the bare bands' conductivity masses, averaged over each edge's carriers at 300 K", "program": "The DFT code and BoltzTraP2 26.3.1"}, "notes": ["A carrier's mass is the harmonic mean over directions.", "The distance to the next band is the least at one k-point, among the states within 0.1 eV of the edge.", "Values are capped at 50 mₑ. A heavier mass is only rough, and the interpolation's noise can make it far too light.", "Coordinates of k are in the reciprocal axes of the conventional cell."], "caution": "Some of these results are doubtful; see the notes after them.", "structure": {"cell": {"a": 13.49, "b": 7.053, "c": 9.813, "beta": 127.01}, "sites": [["Cs", "4i", 0.2077, 0, 0.8191], ["Rb", "4i", 0.4192, 0, 0.6483], ["V", "4i", 0.108, 0, 0.1674], ["S", "4g", 0, 0.2478, 0], ["S", "4i", 0.1107, 0, 0.3877], ["S", "4i", 0.2926, 0, 0.236]], "relaxed_in": "r²SCAN+rVV10", "starting_structure": "a calculated one from the Open Quantum Materials Database"}, "values": {"electron_mass_mₑ": 3.5, "electron_masses_by_direction_mₑ": {"at 13° from [101]": 1.9, "at 9° from [10−1]": 4.5, "along b": 9.7}, "electron_density_of_states_mass_mₑ": 3.5, "effective_density_of_conduction_states_at_300_K_per_cm3": 1.6e+20, "conduction_bottom_at": "Γ", "distance_to_the_next_conduction_band_eV": 0.39, "hole_mass_mₑ": 4.7, "hole_masses_by_direction_mₑ": {"along b": 1.7, "along c": 37, "normal to the bc plane": "over 50"}, "hole_density_of_states_mass_mₑ": 8.9, "effective_density_of_valence_states_at_300_K_per_cm3": 6.7e+20, "valence_top_at": "zone-boundary point k = (0.5, 0.5, −0.5)", "distance_to_the_next_valence_band_eV": 1.25}, "ground_state": {"method": "r²SCAN+rVV10", "program": "dft", "energy_above_hull_meV_per_atom": 0, "magnetic_order": "none"}, "notes_on_the_results": {"notes": ["Holes, whose edge lies at the zone-boundary point k = (0.5, 0.5, −0.5): 1.67 mₑ along b, 36.9 along c and 190 normal to the bc plane, with a harmonic mean of 4.74. Their density-of-states mass, with all bands and valleys, is 8.93 mₑ. At the edge's own wavevector, the next band lies 1.39 eV lower. Among the states within 0.1 eV of the edge, that vertical distance falls to about 1.25 eV.", "The gap of these bands, 0.88 eV, is well under HSE06's with spin–orbit coupling, 2.02, so their edges may be other states than the real ones, or have other shapes.", "The remaining notes are on the crystal's structure and ground state.", "The crystal's relaxation began in space group P-1 with 12 atoms in the primitive cell, and ended within 0.03 Å of the higher symmetry of space group C2/m.", "At its size, the gap in r²SCAN+rVV10 is typically 20 to 40% too narrow, by our tests, and can be under half the real one."], "on_the_method": {"known_error": "We have no test on bands as narrow as its electrons' and holes', whose masses depend strongly on the functional, and whose real carriers often hop as small polarons."}}, "run_times": {"this_property": ["r²SCAN+rVV10 single point with band energies, 5 runs (12 atoms, 80 k-points): from 9 s (bands at 92 k-points) to 40 s (bands at 320 k-points) on 16 vCPUs, summing to 90 s.", "BoltzTraP2, band interpolation and Boltzmann transport (12 atoms, 4 bands, 360 irreducible k-points): 6 s on 4 vCPUs (AMD EPYC).", "Together these used 24 vCPU-minutes."]}}